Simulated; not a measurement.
{"formula": "YPbH", "space_group": "P-6m2", "property": "Bader charges", "method": {"name": "r²SCAN, with Bader's analysis of the density", "program": "our DFT code", "known_error": "In our tests on over 100 crystals, our DFT code's and VASP's mean charges of an element differed by 0.01 e in the median, and by about 0.3 e at most, in perchlorates, where our DFT code's match a calculation with all the electrons."}, "notes": ["A Bader charge is not an oxidation state: in a salt it's usually smaller, and in an alloy it also counts how the atoms share the space.", "Our own script averages the atoms' charges, and gives any maximum of the density on a bond between two like atoms of a non-metal or metalloid to those atoms.", "Electrons between the atoms, as in an electride, count as an atom's unless the density has a maximum there.", "The values leave out spin–orbit coupling."], "values": {"mean_charges_e": {"Y": 1.68, "Pb": -0.93, "H": -0.75}, "mean_basin_volumes_Å3": {"Y": 16.2, "Pb": 36.0, "H": 8.4}}, "structure": {"cell": {"a": 3.683, "c": 5.152}, "sites": [["Y", "1a", 0, 0, 0], ["Pb", "1d", "1/3", "2/3", 0.5], ["H", "1e", "2/3", "1/3", 0]], "relaxed_in": "r²SCAN", "starting_structure": "a calculated one from the Alexandria database"}, "ground_state": {"method": "r²SCAN", "program": "our DFT code", "energy_above_hull_meV_per_atom": 0, "magnetic_order": "none"}, "run_times": {"this_property": ["Our DFT code, r²SCAN single point with Bader charges (3 atoms, 4,212 k-points): 6 s on 4 vCPUs (AMD EPYC)."]}}